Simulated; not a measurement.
{"formula": "CrAs4", "space_group": "C2/c", "property": "altermagnetism and spin splitting", "method": {"name": "r²SCAN", "program": "dft", "known_error": "Its classing of a given order agreed with a second analysis for all 137 antiferromagnets in our tests, so it is as sure as the calculated order and structure."}, "notes": ["The remaining notes are on the crystal's structure and ground state.", "r²SCAN puts the magnetic metals Cr, Fe and Co too low in energy beside many of their compounds, so one that has been made can seem unstable, most of all where that element is among its competing phases.", "r²SCAN can give a metal moments that are too large, or that the real one lacks, and can choose the wrong order."], "caution": "The crystal's structure or ground state is in some doubt; see the notes after the results.", "values": {"is_altermagnet": false, "largest_spin_moment_within_a_sphere_μB": 2.58}, "structure": {"cell": {"a": 5.609, "b": 11.683, "c": 6.691, "beta": 113.17}, "sites": [["Cr", "4e", 0, 0.0773, 0.25], ["As", "8f", 0.2319, 0.2672, 0.8142], ["As", "8f", 0.24, 0.4294, 0.3377]], "relaxed_in": "r²SCAN", "starting_structure": "a calculated one from the Alexandria database"}, "ground_state": {"method": "r²SCAN", "program": "dft", "energy_above_hull_meV_per_atom": 59, "magnetic_order": "antiferromagnetic"}, "notes_on_the_results": {"notes": ["In the calculated order, spins are parallel out to 3.80 Å, and opposed in half of the Cr–Cr pairs at 5.29 Å and in all at 5.58 Å. The real crystal's pattern can be another.", "It isn't an altermagnet, since a translation takes one spin's atoms to the other's, which makes the two spins' bands the same at every k-point. None of the orders that were searched is one.", "The remaining notes are on the crystal's structure and ground state.", "Against the structure on which the magnetic orders were first compared, the lowest one's relaxation strains the crystal by up to 1.2%."]}}